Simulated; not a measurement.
{"film": "amorphous In–Ga oxide (In:Ga = 1:5)", "defect": "an oxygen vacancy", "method": "Plane-wave PAW DFT in VASP 6.6.1, with the potentials In_d, Ga_d_GW, Zn, O and H, at 450 eV, in a periodic amorphous cell of about 72 metal atoms, made self-consistent at the one k-point (¼, ¼, ¼). Each run begins with a rough one in PBEsol, which in a charged cell gives a BRMIX warning, as it starts from neutral atoms. Every run is a single point at a structure that r²SCAN relaxed in our DFT code, in a cell that a learned potential had quenched. A defect's structure is a minimum from a search about one site. It needn't be the lowest there, nor its charge the stable one. The cell has one defect for about 100 O, and a uniform background cancels any charge. Its O are matched to the perfect film's by the least movement, which also names any vacant site, and a distance from the defect is from the nearest of that site and its H. The O K edge is the absorption of X-rays by one O's 1s electron, in the dipole approximation, as the mean of three polarisations. The cell is made self-consistent, without spin, with a whole 1s electron or half of one taken from that O and from the cell, in the meta-GGA r²SCAN or LAK. With that density held, the empty levels are found at four special k-points. A line's energy is its level, plus the cost in total energy of the whole hole in the same functional, plus one constant for each method, which puts crystalline ZnO's highest peak at 537.6 eV, the median of seven published spectra, which span 1.1 eV. Lines are Gaussians, 1 eV wide at half height, and there are no vibrations or excitations of a second electron. Everything is for 528 to 548 eV. The edge is where the cross-section first reaches 0.25 Mb, the mean energy is weighted by it, and a peak is a maximum that stands out by 3% of the highest. An initial-state shift is the depth of r²SCAN's 1s level with no hole, less the mean in the perfect cell. For that, the levels of the half of the atoms that lie furthest from the defect are aligned with the perfect cell's. The O is the hydroxyl's, or at a vacancy the one within 4 Å whose level the vacancy changes most, up or down. It's compared with the O at the same site of the perfect film. A film's spectrum would be the mean over all its O. The initial-state shifts aren't corrected for the charged defect's periodic images or background. In, Ga and Zn count as bonded to O within 2.65, 2.35 and 2.5 Å, and to H within 2.45, 2.2 and 2.25, and H to O within 1.3.", "film's_making": "The film is modelled by 8 cubic, periodic and stoichiometric cells of 180 atoms, with no surface and no hydrogen of their own. A learned potential cooled each from a melt, at 10 K/ps from 1,900 to 700 K, at no pressure. r²SCAN relaxed the cells to zero pressure, though a cube keeps a shear stress of about 1 GPa, and aged them: it put a vacancy (neutral, and +2) or a proton at each O, or a hydride beside each metal atom, relaxed, undid that and relaxed again, and kept any form that was over 0.04 eV lower with no O–O or metal–metal bond. A wider search can still find lower ones. A sputtered or ALD film isn't made so, and its structure may differ.", "known_errors": "At three sites in r²SCAN with a whole hole, a 3×3×3 mesh in place of the four k-points changed the cross-section by 1% on average, and moved the edge and peaks by at most 0.1 eV, though a faint peak can come or go. No larger cell was tried, and no second code has repeated a spectrum.", "lab_check": "Six measured peaks of crystalline β-Ga₂O₃, In₂O₃ and Mg(OH)₂ were compared with our nearest ones. On the scale that we had fixed beforehand, from the highest peaks of ZnO and MgO, r²SCAN's with a whole hole were 1.0 eV off on average, or 30% of the peaks' spacing, which misses our bar of 15%. That matched different peaks of MgO, so after seeing the spectra we set the scale here on ZnO alone. On it the miss is 0.5 eV (15%) with a whole hole in either functional, which is no fresh test. Half a hole does as well on the oxides, but gives no separate first peak in the hydroxide. The heights weren't checked, and we found no measured spectrum of a film like these or of a defect.", "series": "O K edges: oxygen vacancies in amorphous In–Ga oxide (In:Ga = 1:5)", "cell": {"name": "cell 4, site 106", "atoms_with_no_defect": "In12 Ga60 O108", "side_Å": 13.06, "film's_density_g/cm³": 5.5}, "charge": "+2", "metals_about_the_vacant_site_in_the_perfect_film": "Ga4", "atoms_within_4_Å_of_the_defect_or_described_below,_by_their_numbers_in_this_cell,_xyz_in_Å": "the vacant site: 0.00 0.00 0.00; Ga 22: 0.04 -0.18 -2.19; O 96: 1.24 1.11 -1.50; Ga 46: 2.19 0.75 0.13; O 86: -1.91 -1.37 0.85; O 132: 2.38 -1.07 -0.62; O 115: -1.74 0.22 -2.07; O 157: 1.17 2.29 1.07; O 77: 0.05 -2.04 -1.90; O 82: -0.23 0.15 2.97; Ga 62: 1.32 -2.68 -0.63; O 172: 1.20 -2.50 1.30; O 159: 2.45 0.10 1.87; Ga 34: 0.02 1.94 2.43; Ga 19: -1.85 -0.60 2.46; O 122: -1.90 2.02 2.19; O 120: -2.09 3.00 -0.74; Ga 55: -2.15 2.06 -2.28; Ga 59: 2.72 -1.74 2.02; O 108: 0.50 -0.04 -3.97", "about_this_form": ["The film doesn't go back once this defect is undone, so its changes include a lasting rearrangement."], "O": "atom 86", "is": "the most changed O within 4 Å", "neighbours_(and_how_many_O_each_metal_has)": "Ga at 1.79 Å (4 O), In at 2.00 Å (4 O)", "from_the_defect_Å": 2.5, "in_the_perfect_film": "Ga at 1.82 Å (4 O), Ga at 1.97 Å (5 O), In at 2.19 Å (5 O)", "moved_from_there_Å": 0.35, "initial-state_shift_in_r²SCAN_eV": -0.78, "of_which_the_change_from_the_perfect_film_eV": -1.1, "absorption_in_the_perfect_film": {"cross-section_in_Mb_at_every_0.5_eV_from_528_eV": {"r²SCAN, whole hole": "0.00 0.00 0.00 0.00 0.00 0.00 0.03 0.13 0.26 0.53 0.84 0.79 0.72 0.83 1.02 1.10 0.94 0.78 0.76 0.73 0.61 0.57 0.66 0.72 0.71 0.60 0.47 0.38 0.34 0.33 0.34 0.36 0.38 0.36 0.33 0.30 0.30 0.30 0.29 0.29 0.33", "r²SCAN, half a hole": "0.00 0.00 0.00 0.00 0.00 0.01 0.05 0.15 0.27 0.42 0.63 0.74 0.71 0.79 1.01 1.15 1.08 0.96 0.98 0.94 0.76 0.75 0.89 0.99 0.93 0.74 0.58 0.50 0.46 0.43 0.44 0.47 0.46 0.43 0.39 0.37 0.35 0.33 0.31 0.33 0.38", "LAK, whole hole": "0.00 0.00 0.00 0.00 0.00 0.01 0.05 0.15 0.27 0.55 0.82 0.76 0.72 0.84 1.03 1.09 0.93 0.77 0.72 0.68 0.55 0.52 0.62 0.69 0.68 0.58 0.46 0.39 0.34 0.32 0.33 0.35 0.37 0.35 0.33 0.31 0.30 0.30 0.29 0.29 0.33"}, "peaks_in_eV_(and_Mb)": {"r²SCAN, whole hole": "533.1 (0.86), 535.4 (1.10), 539.7 (0.73), 544.0 (0.38)", "r²SCAN, half a hole": "533.5 (0.75), 535.5 (1.15), 539.6 (0.99), 543.7 (0.47)", "LAK, whole hole": "533.1 (0.83), 535.3 (1.10), 539.7 (0.69), 544.0 (0.37)"}, "edge_eV": {"r²SCAN, whole hole": 531.97, "r²SCAN, half a hole": 531.91, "LAK, whole hole": 531.94}, "mean_energy_eV": {"r²SCAN, whole hole": 538.35, "r²SCAN, half a hole": 538.7, "LAK, whole hole": 538.32}}, "absorption_with_the_defect": {"cross-section_in_Mb_at_every_0.5_eV_from_528_eV": {"r²SCAN, whole hole": "0.00 0.00 0.00 0.05 0.28 0.50 0.42 0.44 0.58 0.70 0.69 0.53 0.49 0.56 0.67 0.70 0.68 0.64 0.62 0.59 0.56 0.62 0.70 0.69 0.54 0.44 0.40 0.40 0.38 0.38 0.37 0.32 0.29 0.29 0.32 0.35 0.37 0.37 0.37 0.37 0.38", "r²SCAN, half a hole": "0.00 0.00 0.00 0.05 0.21 0.45 0.57 0.58 0.54 0.65 0.75 0.67 0.57 0.57 0.67 0.78 0.75 0.71 0.77 0.78 0.78 0.80 0.83 0.79 0.67 0.59 0.55 0.50 0.47 0.48 0.45 0.40 0.36 0.36 0.39 0.42 0.41 0.40 0.39 0.40 0.41", "LAK, whole hole": "0.00 0.00 0.01 0.08 0.34 0.46 0.37 0.46 0.60 0.70 0.67 0.53 0.54 0.62 0.70 0.71 0.67 0.61 0.56 0.54 0.54 0.60 0.67 0.66 0.52 0.42 0.38 0.38 0.37 0.37 0.35 0.30 0.28 0.28 0.31 0.34 0.36 0.37 0.37 0.36 0.37"}, "peaks_in_eV_(and_Mb)": {"r²SCAN, whole hole": "530.5 (0.50), 532.7 (0.73), 535.4 (0.70), 539.2 (0.72)", "r²SCAN, half a hole": "531.3 (0.59), 533.0 (0.75), 535.6 (0.78), 539.0 (0.83), 545.5 (0.42)", "LAK, whole hole": "530.4 (0.46), 532.7 (0.71), 535.3 (0.72), 539.2 (0.69)"}, "edge_eV": {"r²SCAN, whole hole": 529.95, "r²SCAN, half a hole": 530.08, "LAK, whole hole": 529.85}, "mean_energy_eV": {"r²SCAN, whole hole": 538.06, "r²SCAN, half a hole": 538.23, "LAK, whole hole": 537.95}}, "change_from_the_perfect_film_eV": {"edge": {"r²SCAN, whole hole": -2.02, "r²SCAN, half a hole": -1.84, "LAK, whole hole": -2.09}, "mean energy": {"r²SCAN, whole hole": -0.29, "r²SCAN, half a hole": -0.47, "LAK, whole hole": -0.37}}, "run_times": ["r²SCAN ground state, with core levels and field gradients, in VASP, 2 runs (179 to 180 atoms): 686 to 750 s each on 16 vCPUs (AMD EPYC, Intel Xeon).", "r²SCAN single point with a core hole, and its absorption at that density, in VASP, 2 runs (179 to 180 atoms): 1,627 to 2,528 s each on 16 vCPUs (AMD EPYC).", "r²SCAN single point with half a core hole, and its absorption at that density, in VASP, 2 runs (179 to 180 atoms): 1,639 to 2,075 s each on 16 vCPUs (AMD EPYC, Intel Xeon).", "LAK single point with a core hole, and its absorption at that density, in VASP, 2 runs (179 to 180 atoms): 2,487 to 3,493 s each on 16 vCPUs (AMD EPYC, Intel Xeon).", "LAK ground state, with core levels and field gradients, in VASP, 2 runs (179 to 180 atoms): 755 to 1,655 s each on 16 vCPUs (AMD EPYC, Intel Xeon)."]}